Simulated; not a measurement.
{"layers_of": "CH3C", "formula": "C2H3", "series": "Only the coverage changes.", "face": "NiSi₂(111)", "about": "Part of a network of reactions for the thermal atomic layer deposition of NiSi2 on itself. The slab was cut from the crystal at rev-vdW-DF2's lattice (a = 5.437 Å), and is 10.9 Å thick, with its lowest 50% of atoms held and Si outermost. In rev-vdW-DF2 it had the lowest surface energy of 18 endings of 9 low-index faces that aren't polar, each in its smallest cell, at chemical potentials midway between those of the film's equilibria with its two neighbouring solids. In rev-vdW-DF2's tests of this slab with Cl, CO and an adatom, a finer k-mesh than the energies' moved an energy of adsorption by up to 0.02 eV (2.5%), a wider cell (where the site was the same) by 0.009 eV (1.1%), and more held layers by 0.01 eV (1.2%), where the percentages are of those energies' mean size.", "method": "Plane-wave PAW DFT in our DFT code. rev-vdW-DF2 made the structures and vibrations, from starts that learned potentials proposed, and r²SCAN+rVV10, optB88-vdW and RPBE are single points on those structures. optB88-vdW is close kin to rev-vdW-DF2, so their agreement shows little. RPBE has no dispersion, so it binds large fragments too weakly, to the slab and to each other. A star marks what is adsorbed. Energies are electronic, with no zero-point energy unless they say so. PET-MAD ran with D3 dispersion. The slab is Ni36Si72, with its lowest 54 atoms held, in a cell of 1.15 nm² by 27.5 Å, with a dipole correction. Its k-mesh is 2×2 shifted for structures and 3×3 shifted for energies, which are extrapolated from a Gaussian smearing of 0.2 eV. Each energy had a search for lower electronic states. rev-vdW-DF2's also tested for a magnet, and the other methods have spin only where it found one. Each layer is the lowest that was found with every copy whole and touching the slab, and with no atom of the slab over about 1.8 Å from its site. It has to repeat with the cell, so an order that doesn't fit is missed. Copies may not come within bonding distance, of about 1.25 single bonds, except by metal, Si or B atoms, or as bare P. Nothing here tests a layer against breaking up, or against a compound of the film.", "known_errors": ["Against 9 binding energies of H, O and small molecules on Ru, Rh and Ir, derived from measurements, the mean absolute error was 0.33 eV (29% of the mean size) in rev-vdW-DF2, 0.49 (43%) in r²SCAN+rVV10, 0.33 (29%) in optB88-vdW and 0.29 (25%) in RPBE. In rev-vdW-DF2, all of them were too strong. RPBE's error is mostly that of NH₃ and two alkanes, which it binds too weakly or not at all. In rev-vdW-DF2, 7 differences between them of over 0.2 eV (0.61 on average) were 25% off, and 100% had the right sign. So rev-vdW-DF2 missed our pass mark (0.2 eV and 25%, with differences under 50% off and 85% right in sign). Trends between faces are barely tested. No measured case had a halogen, a precursor or a large ligand, or was on Mo or a compound.", "Against the 7 densest layers seen in vacuum on Ru and Rh, the mean absolute error was 0.10 of a layer (17% of the mean size) in rev-vdW-DF2, 0.14 (23%) in r²SCAN+rVV10, 0.10 (17%) in optB88-vdW and 0.08 (14%) in RPBE. Ours end where one more molecule binds by under 30 kT, partly at assumed temperatures, and Cl's and Br's were 56% and 31% too dense in rev-vdW-DF2, though slow sticking may limit the measured ones. Against 2 measured falls of binding with coverage on Ru, the mean absolute error was 0.18 eV (41% of the mean size) in rev-vdW-DF2, 0.15 (34%) in r²SCAN+rVV10, 0.18 (40%) in optB88-vdW and 0.07 (16%) in RPBE. So rev-vdW-DF2 met our pass mark (20% in the layers, and 0.2 eV and 50% in the falls). No measured case was of a large ligand, or on Mo or a compound.", "For 42 random fragments and faces, a search twice as long from another seed differed by 0.010 eV a copy on average over 216 counts (4% of their mean change with coverage), and 0.24 at worst, where no atom of the slab had moved by over 0.8 Å. Where one had, it was 0.037 eV a copy on average over 69 counts (11% of their mean change with coverage), and 0.23 at worst.", "In 54 random cases with no spin in the narrower cells, VASP's r²SCAN+rVV10 gave the changes in a copy's mean energy with coverage within 0.011 eV of this program's on average (2.4% of their mean size), and 0.05 eV at worst."], "search": "At each count the learned potential PET-MAD began 64 to 112 relaxations, of ordered and random arrangements and of changes to the lowest. Another learned potential also ranked the lowest, with short anneals. DFT relaxed up to 4 of each count, and a lower one may exist.", "reaction": "2 CH4(g) → CH3C* + 2.5 H2(g)", "how_to_read": "A further copy's energy is the mean for those added since the row before. Structures have z from the clean slab's highest atom, and leave out H. Distances between copies leave out H. Only the last listed copy vibrates, with everything else still, and it needn't be a typical one.", "clean_face_in_rev-vdW-DF2": {"sides_Å": [[11.53, 0.0], [-5.77, 9.99]], "repeats_of_its_smallest_cell": 9, "work_function_eV": 4.74, "highest_atoms_Å": "Si 0.06 2.19 -1.44; Si -1.87 5.52 -1.44; Si -3.79 8.85 -1.44; Si 3.90 2.19 -1.44; Si 1.98 5.52 -1.44; Si 0.06 8.85 -1.44; Si 7.75 2.19 -1.44; Si 5.82 5.52 -1.44; Si 3.90 8.85 -1.44; Ni 1.98 1.08 -0.72; Ni 0.06 4.41 -0.73; Ni -1.87 7.74 -0.72; Ni 5.82 1.08 -0.72; Ni 3.90 4.41 -0.72; Ni 1.98 7.74 -0.72; Ni 9.67 1.08 -0.72; Ni 7.75 4.41 -0.72; Ni 5.82 7.74 -0.72; Si 5.82 9.96 0.00; Si 9.67 3.30 0.00; Si 7.75 6.63 0.00; Si -1.87 9.96 0.00; Si 1.98 3.30 0.00; Si 0.06 6.63 0.00; Si 1.98 9.96 0.00; Si 5.82 3.30 0.00; Si 3.90 6.63 0.00"}, "layers": [{"copies": 1, "per_nm²": 0.9, "each_further_copy_eV": {"rev-vdW-DF2": 2.52, "r²SCAN+rVV10": 2.86, "optB88-vdW": 2.45, "RPBE": 3.09, "range": "0.64 eV, 23% of their mean size (0.41 eV without RPBE)", "signs": "agree"}, "in_rev-vdW-DF2": {"copies_by_their_bonds": {"C to 1 Ni and 2 Si": 1}, "bonds_to_the_slab_Å": {"C–Ni": "2.10", "C–Si": "1.91"}, "mean_bader_charge_e": -1.37, "work_function_eV": 4.59, "largest_move_of_a_slab_atom_Å": 0.38, "the_last_copy's_wavenumbers_cm-1": "142 172 223 341 383 533 982 1028 1047 1349 1422 1425 2909 2960 2971", "structure_Å": "C 3.31 4.75 1.08; C 3.97 4.38 2.39"}}, {"copies": 2, "per_nm²": 1.7, "each_further_copy_eV": {"rev-vdW-DF2": 2.44, "r²SCAN+rVV10": 2.75, "optB88-vdW": 2.38, "RPBE": 3.07, "range": "0.69 eV, 26% of their mean size (0.37 eV without RPBE)", "signs": "agree"}, "mean_of_all_copies_eV": {"rev-vdW-DF2": 2.48, "r²SCAN+rVV10": 2.8, "optB88-vdW": 2.41, "RPBE": 3.08}, "in_rev-vdW-DF2": {"copies_by_their_bonds": {"C to 1 Ni and 2 Si": 2}, "bonds_to_the_slab_Å": {"C–Ni": "2.10", "C–Si": "1.91 to 1.92"}, "to_the_nearest_other_copy_Å": "3.54", "mean_bader_charge_e": -1.38, "work_function_eV": 4.44, "largest_move_of_a_slab_atom_Å": 0.44, "the_last_copy's_wavenumbers_cm-1": "156 182 219 351 380 538 982 1029 1053 1344 1424 1424 2906 2954 2983", "structure_Å": "C 1.38 1.34 1.05; C 2.02 0.94 2.36; C 9.06 1.41 1.06; C 9.66 1.04 2.41"}}, {"copies": 3, "per_nm²": 2.6, "each_further_copy_eV": {"rev-vdW-DF2": 2.27, "r²SCAN+rVV10": 2.52, "optB88-vdW": 2.22, "RPBE": 2.99, "range": "0.77 eV, 31% of their mean size (0.30 eV without RPBE)", "signs": "agree"}, "mean_of_all_copies_eV": {"rev-vdW-DF2": 2.41, "r²SCAN+rVV10": 2.71, "optB88-vdW": 2.35, "RPBE": 3.05}, "in_rev-vdW-DF2": {"copies_by_their_bonds": {"C to 1 Ni and 2 Si": 3}, "bonds_to_the_slab_Å": {"C–Ni": "2.10", "C–Si": "1.90 to 1.92"}, "to_the_nearest_other_copy_Å": "3.52", "mean_bader_charge_e": -1.39, "work_function_eV": 4.3, "largest_move_of_a_slab_atom_Å": 0.44, "the_last_copy's_wavenumbers_cm-1": "162 186 219 352 387 546 985 1030 1052 1346 1423 1424 2900 2944 2986", "structure_Å": "C -0.53 4.68 1.02; C 0.08 4.28 2.35; C 7.16 4.68 1.02; C 7.77 4.28 2.35; C 3.32 4.68 1.02; C 3.92 4.28 2.35"}}, {"copies": 4, "per_nm²": 3.5, "mean_of_all_copies_eV": {"rev-vdW-DF2": 2.39, "r²SCAN+rVV10": 2.61, "optB88-vdW": 2.35, "RPBE": 3.1}, "in_rev-vdW-DF2": {"copies_by_their_bonds": {"C to 1 Ni and 2 Si": 3, "C to 2 Ni and 2 Si": 1}, "bonds_to_the_slab_Å": {"C–Ni": "2.08 to 2.33", "C–Si": "1.86 to 2.15"}, "to_the_nearest_other_copy_Å": "2.96 to 3.30", "mean_bader_charge_e": -1.43, "work_function_eV": 4.14, "largest_move_of_a_slab_atom_Å": 1.44, "the_last_copy_is_bonded": "C to 1 Ni and 2 Si", "the_last_copy's_wavenumbers_cm-1": "156 193 225 356 384 643 981 1042 1066 1342 1422 1423 2894 2945 2974", "structure_Å": "C -2.09 8.82 1.16; C -1.16 8.66 2.36; C 6.16 8.50 1.11; C 5.40 8.20 2.38; C 8.48 6.11 0.47; C 8.94 5.59 1.84; C 2.40 1.74 1.12; C 1.65 1.47 2.40"}}, {"copies": 5, "per_nm²": 4.3, "mean_of_all_copies_eV": {"rev-vdW-DF2": 2.34, "r²SCAN+rVV10": 2.56, "optB88-vdW": 2.29, "RPBE": 3.06}, "in_rev-vdW-DF2": {"copies_by_their_bonds": {"C to 1 Ni and 2 Si": 4, "C to 2 Ni and 2 Si": 1}, "bonds_to_the_slab_Å": {"C–Ni": "2.10 to 2.34", "C–Si": "1.85 to 2.10"}, "to_the_nearest_other_copy_Å": "2.96 to 3.38", "mean_bader_charge_e": -1.45, "work_function_eV": 4.07, "largest_move_of_a_slab_atom_Å": 1.45, "the_last_copy_is_bonded": "C to 1 Ni and 2 Si", "the_last_copy's_wavenumbers_cm-1": "174 196 232 364 393 648 986 1042 1068 1345 1421 1423 2893 2940 2974", "structure_Å": "C 4.41 4.84 1.06; C 3.74 4.54 2.38; C -2.10 8.86 1.17; C -1.18 8.69 2.37; C 6.15 8.47 1.08; C 5.41 8.16 2.37; C 8.50 6.14 0.47; C 8.94 5.62 1.85; C 2.32 1.76 1.09; C 1.54 1.47 2.35"}}, {"copies": 6, "per_nm²": 5.2, "mean_of_all_copies_eV": {"rev-vdW-DF2": 2.32, "r²SCAN+rVV10": 2.54, "optB88-vdW": 2.25, "RPBE": 3.05}, "in_rev-vdW-DF2": {"copies_by_their_bonds": {"C to 1 Ni and 2 Si": 5, "C to 2 Ni and 2 Si": 1}, "bonds_to_the_slab_Å": {"C–Ni": "2.06 to 2.36", "C–Si": "1.84 to 2.01"}, "to_the_nearest_other_copy_Å": "3.05 to 3.29", "mean_bader_charge_e": -1.48, "work_function_eV": 4.0, "largest_move_of_a_slab_atom_Å": 1.64, "the_last_copy_is_bonded": "C to 1 Ni and 2 Si", "the_last_copy's_wavenumbers_cm-1": "158 211 253 342 412 592 986 1004 1023 1347 1417 1426 2874 2914 2995", "structure_Å": "C 8.43 4.44 1.12; C 7.82 3.86 2.38; C 0.92 4.37 1.09; C 0.25 3.92 2.37; C 4.68 4.26 1.09; C 4.04 3.66 2.33; C 0.13 7.52 0.57; C -0.15 8.16 1.95; C 3.06 6.99 1.24; C 3.23 8.03 2.35; C 6.41 6.98 1.18; C 6.71 7.87 2.39"}}, {"copies": 7, "per_nm²": 6.1, "mean_of_all_copies_eV": {"rev-vdW-DF2": 2.31, "r²SCAN+rVV10": 2.56, "optB88-vdW": 2.23, "RPBE": 3.03}, "in_rev-vdW-DF2": {"copies_by_their_bonds": {"C to 1 Ni and 2 Si": 6, "C to 2 Si": 1}, "bonds_to_the_slab_Å": {"C–Ni": "2.06 to 2.20", "C–Si": "1.82 to 1.92"}, "to_the_nearest_other_copy_Å": "3.14 to 3.26", "mean_bader_charge_e": -1.51, "work_function_eV": 3.95, "largest_move_of_a_slab_atom_Å": 1.6, "the_last_copy_is_bonded": "C to 1 Ni and 2 Si", "the_last_copy's_wavenumbers_cm-1": "187 206 276 341 420 615 980 1004 1035 1343 1422 1429 2891 2956 2994", "structure_Å": "C 8.97 1.40 1.14; C 9.44 1.07 2.54; C 6.22 8.41 1.10; C 5.49 7.99 2.37; C -2.07 8.98 1.37; C -1.07 8.52 2.43; C -3.23 5.99 1.30; C -3.43 5.30 2.62; C 4.18 4.96 1.13; C 3.38 4.73 2.39; C 2.14 1.77 1.11; C 1.31 1.55 2.36; C 5.28 1.90 1.18; C 6.03 1.75 2.51"}}, {"copies": 8, "per_nm²": 6.9, "mean_of_all_copies_eV": {"rev-vdW-DF2": 2.36, "r²SCAN+rVV10": 2.62, "optB88-vdW": 2.28, "RPBE": 3.11}, "in_rev-vdW-DF2": {"copies_by_their_bonds": {"C to 1 Ni and 2 Si": 8}, "bonds_to_the_slab_Å": {"C–Ni": "2.05 to 2.28", "C–Si": "1.84 to 1.90"}, "to_the_nearest_other_copy_Å": "2.94 to 3.25", "mean_bader_charge_e": -1.53, "work_function_eV": 3.95, "largest_move_of_a_slab_atom_Å": 1.48, "the_last_copy's_wavenumbers_cm-1": "169 202 221 347 404 627 975 1029 1034 1338 1424 1428 2899 2964 2999", "structure_Å": "C 6.14 8.46 1.16; C 5.50 8.22 2.51; C -2.22 8.88 1.37; C -1.44 8.44 2.60; C 3.36 4.85 1.18; C 4.18 4.55 2.43; C 5.38 1.58 1.13; C 6.25 1.46 2.38; C -3.37 5.93 1.15; C -3.54 5.32 2.53; C 1.41 8.14 1.06; C 1.97 7.82 2.43; C 2.23 1.80 1.27; C 1.43 1.34 2.50; C 0.21 3.94 1.33; C 0.04 4.67 2.65"}}, {"copies": 9, "per_nm²": 7.8, "mean_of_all_copies_eV": {"rev-vdW-DF2": 2.43, "r²SCAN+rVV10": 2.66, "optB88-vdW": 2.35, "RPBE": 3.22}, "in_rev-vdW-DF2": {"copies_by_their_bonds": {"C to 1 Ni and 2 Si": 9}, "bonds_to_the_slab_Å": {"C–Ni": "2.07 to 2.20", "C–Si": "1.81 to 1.98"}, "to_the_nearest_other_copy_Å": "2.95 to 3.21", "mean_bader_charge_e": -1.54, "work_function_eV": 3.86, "largest_move_of_a_slab_atom_Å": 1.49, "the_last_copy's_wavenumbers_cm-1": "151 176 274 352 385 624 977 1012 1033 1346 1418 1436 2901 2954 2977", "structure_Å": "C 9.02 0.33 1.21; C 8.96 1.20 2.45; C 5.92 8.28 1.26; C 5.68 7.76 2.67; C -2.36 8.84 1.15; C -1.69 8.47 2.48; C 3.12 4.58 1.21; C 3.93 4.31 2.48; C 5.25 1.52 1.13; C 5.74 1.40 2.58; C -3.37 6.21 0.26; C -3.29 5.67 1.70; C 1.32 7.87 1.18; C 1.85 7.52 2.54; C 2.12 1.68 1.42; C 1.24 1.11 2.52; C -0.06 3.90 1.20; C -0.15 4.58 2.57"}}, {"copies": 10, "per_nm²": 8.7, "mean_of_all_copies_eV": {"rev-vdW-DF2": 2.55, "r²SCAN+rVV10": 2.77, "optB88-vdW": 2.49, "RPBE": 3.4}, "in_rev-vdW-DF2": {"copies_by_their_bonds": {"C to 1 Ni and 2 Si": 8, "C to 2 Ni and 2 Si": 2}, "bonds_to_the_slab_Å": {"C–Ni": "2.05 to 2.33", "C–Si": "1.81 to 2.02"}, "to_the_nearest_other_copy_Å": "2.86 to 3.21", "mean_bader_charge_e": -1.53, "work_function_eV": 3.72, "largest_move_of_a_slab_atom_Å": 1.48, "the_last_copy_is_bonded": "C to 2 Ni and 2 Si", "the_last_copy's_wavenumbers_cm-1": "174 214 286 319 367 676 970 977 1023 1333 1407 1416 2868 2908 2990", "structure_Å": "C 0.27 5.20 1.08; C 0.10 4.98 2.60; C 9.15 0.32 1.21; C 9.25 0.87 2.63; C -2.50 8.96 1.22; C -2.30 8.84 2.73; C 5.98 8.37 1.24; C 5.67 7.82 2.62; C 3.47 4.91 1.09; C 3.87 4.57 2.52; C 5.15 1.42 1.28; C 5.78 0.95 2.58; C 7.36 3.50 1.29; C 7.19 3.93 2.74; C -3.17 6.30 0.35; C -2.60 6.00 1.74; C 1.28 8.10 1.25; C 1.93 7.71 2.55; C 1.20 2.62 0.27; C 1.00 2.00 1.65"}}], "denser_layers": "With 11 copies PET-MAD's relaxations left no such layer: two copies came within bonding distance (32 starts). DFT didn't try that count. So the last row is where the search ended, and a real layer may saturate before or after it.", "unevenness": "In rev-vdW-DF2 these counts lie above patches of a thinner and a denser layer: 2 (0.34 eV a cell), 3 (0.29 eV a cell), 4 (0.31 eV a cell). Either the copies gather into islands, or the denser layer rebuilds the face, or the cell or the search missed a lower arrangement.", "whether_the_methods_agree_on_further_copies": {"margin_eV": 0.05, "on_each_member's_sign": {"agree": 3, "disagree": 0}, "on_each_pair's_order": {"agree": 2, "disagree": 0, "too_close_to_tell": 1}}, "doubts": ["Some of these results are doubtful; see the notes after them."], "notes_on_the_results": {"doubts": ["With 4, 5, 6, 7, 8, 9, 10 in the cell, atoms of the slab move by up to 1.6 Å, which the listed structures don't show. So those energies include a lifting of atoms or a rebuilding of the face, which wasn't searched for itself. They can lie several eV a cell above the lowest, so no further copy's energy is listed between such a row and the next."]}, "run_times": ["a search for a fragment's layers with the learned potential PET-MAD (168 atoms): 6,059 s on 16 vCPUs (AMD EPYC).", "anneals by molecular dynamics, and relaxations with a learned potential, and not DFT, 10 runs (113 to 158 atoms): 99 to 146 s each on one shared H100.", "relaxations with a learned potential, and not DFT, 10 runs (113 to 158 atoms): 1 to 2 s each on one shared H100.", "rev-vdW-DF2 relaxation of a slab in our DFT code, 40 runs (108 to 158 atoms): 33 to 352 s each on 16 vCPUs (AMD EPYC, Intel Xeon).", "rev-vdW-DF2 single point on a slab in our DFT code, with a search for lower electronic states, 12 runs (108 to 158 atoms): 26 to 570 s each on 16 vCPUs (AMD EPYC).", "r²SCAN+rVV10 single point on a slab in our DFT code, with a search for lower electronic states, 11 runs (108 to 158 atoms): 128 to 288 s each on 16 vCPUs (AMD EPYC).", "optB88-vdW single point on a slab in our DFT code, with a search for lower electronic states, 11 runs (108 to 158 atoms): 47 to 107 s each on 16 vCPUs (AMD EPYC).", "RPBE single point on a slab in our DFT code, with a search for lower electronic states, 11 runs (108 to 158 atoms): 45 to 76 s each on 16 vCPUs (AMD EPYC).", "rev-vdW-DF2 force constants of an adsorbate by finite differences in our DFT code, 10 runs (113 to 158 atoms): 650 to 1,065 s each on 16 vCPUs (AMD EPYC, Intel Xeon)."]}